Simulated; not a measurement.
{"formula": "Ag4Au5Ga", "space_group": "P-1", "property": "Mössbauer parameters", "of": {"nucleus": "197Au"}, "method": {"name": "r²SCAN", "program": "dft", "known_error": "Those of linear gold(I) were 11 to 38% too small, and those of square-planar gold(III) up to 1.9 mm/s off, most of all where the measured one is near zero."}, "notes": ["Spin–orbit coupling is left out, which can move the gradients at and beside Au. In our tests it moved some heavy elements' by next to nothing, and Bi's in Bi₂Se₃ by over half."], "values": {"sites": {"Au1": {"isomer_shift_mm_per_s": null, "quadrupole_splitting_mm_per_s": 0.94, "Vzz_1e21_V_per_m2": 8.16, "asymmetry": 0.73, "Vzz_axis": "at 49° to its shortest bond (to Ag)"}, "Au2": {"isomer_shift_mm_per_s": null, "quadrupole_splitting_mm_per_s": 0.59, "Vzz_1e21_V_per_m2": 5.07, "asymmetry": 0.76, "Vzz_axis": "at 26° to its shortest bond (to Ga)"}, "Au3": {"isomer_shift_mm_per_s": null, "quadrupole_splitting_mm_per_s": 0.8, "Vzz_1e21_V_per_m2": 7.46, "asymmetry": 0.28, "Vzz_axis": "at 36° to its shortest bond (to Ga)"}}}, "structure": {"cell": {"a": 4.999, "b": 5.755, "c": 6.523, "alpha": 76.69, "beta": 75.06, "gamma": 75.09}, "sites": [["Ag", "2i", 0.2049, 0.2951, 0.6013], ["Ag", "2i", 0.3958, 0.0972, 0.2021], ["Au", "1a", 0, 0, 0], ["Au", "2i", 0.1972, 0.7911, 0.6079], ["Au", "2i", 0.3914, 0.5984, 0.1982], ["Ga", "1c", 0, 0.5, 0]], "relaxed_in": "r²SCAN", "starting_structure": "a calculated one from the Alexandria database"}, "ground_state": {"method": "r²SCAN", "program": "dft", "energy_above_hull_meV_per_atom": 31, "magnetic_order": "none"}, "notes_on_the_results": {"notes": ["The parameters are for atoms at rest. Velocities are for the γ ray of 77.3 keV. The splitting has the sign of eQVzz, for the ground level's tabulated quadrupole moment Q of +547 mb (Stone, IAEA, INDC(NDS)-0833, 2021). A site's number counts its element's sites in the structure's order.", "At Au1 the isomer shift comes out as +0.81 mm/s.", "At Au2 the isomer shift comes out as +0.69 mm/s.", "At Au3 the isomer shift comes out as +0.83 mm/s.", "By Löwdin's projections in the DFT code, Au1's d orbitals hold 9.75 electrons, and dxy + dx²−y² − (dxz + dyz)/2 − dz² is +0.03, with z along the axis of Vzz; Au2's d orbitals hold 9.77 electrons, and dxy + dx²−y² − (dxz + dyz)/2 − dz² is +0.02, with z along the axis of Vzz; Au3's d orbitals hold 9.75 electrons, and dxy + dx²−y² − (dxz + dyz)/2 − dz² is +0.01, with z along the axis of Vzz. These counts move charge from anions to cations, so they compare only between sites with like neighbours, and to about 0.03 electron. A positive imbalance makes Vzz more positive, but uneven p orbitals, which aren't counted, often outweigh it.", "The isomer shift is against a source in Pt, from the density at the nucleus by a straight line that is fitted to the measured shifts of 12 sites. It misses those by nearly a fifth of their range, so the shift isn't given as a value."]}, "run_times": {"this_property": ["r²SCAN single point with electric field gradients (10 atoms, 2,431 k-points): 2.8 min on 16 vCPUs (Intel Xeon).", "r²SCAN single point with electric field gradients on a coarser k-mesh as a check (10 atoms, 1,170 k-points): 50 s on 16 vCPUs (Intel Xeon).", "r²SCAN single point (10 atoms, 560 k-points): 25 s on 16 vCPUs (AMD EPYC).", "Together these used 65 vCPU-minutes."]}}